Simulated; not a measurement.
{"formula": "CaSc3Se4", "space_group": "Cmmm", "property": "relaxed structure and formation energy", "method": {"name": "r²SCAN", "program": "dft", "known_error": "On compounds other than oxides and halides in our tests, it missed measured formation enthalpies by 0.06 eV per atom and volumes by 1.6% on average. Its competing phases and elements may have used any of our builds. Put on one zero, their energies agreed within 0.13 meV per atom in nine of ten, but about one magnetic run in fifty ended in another state."}, "notes": ["A learned potential took the relaxation's first steps, and DFT finished it. No distortion of lower symmetry was looked for, except any that an order of spins or orbitals brings, so the crystal may be unstable against one.", "The hull is built from a list of measured and predicted phases of these elements, in the same method. Most of those were relaxed by a learned potential and then loosely by DFT, which in a few left the potential's cell as it was.", "In our tests the cohesive energies of 22 transition metals missed by 0.4 eV per atom on average, and a compound carries its elements' errors in proportion.", "The states at the Fermi level are averaged over about 0.1 eV.", "A label such as Sc1 counts that element's sites, in the structure's order.", "The formation energy is relative to fcc Ca, hcp Sc (ferromagnetic in r²SCAN, unlike the real metal; the moments lower that metal by about 40 meV per Sc atom) and trigonal Se.", "Our list of phases has no other structure of this formula, so none was compared."], "values": {"formation_energy_eV_per_atom": -1.898, "energy_above_hull_meV_per_atom": 60, "cohesive_energy_eV_per_atom": 4.93, "band_gap_eV": 0.0, "states_at_fermi_level_per_eV_per_atom": 0.59, "unenhanced_sommerfeld_coefficient_mJ_per_K2_per_mol_of_atoms": 1.39, "density_g_per_cm3": 4.73, "volume_Å3_per_atom": 21.52, "magnetic_order": "none", "dimensions_of_bonding": 3, "is_polar": false, "nearest_neighbours_Å": {"Sc–Se": 2.72, "Ca–Se": 2.84}, "neighbours": {"Ca": "6 Se at 2.84 Å [CaSe₆ octahedron]", "Sc1": "6 Se at 2.72 Å [ScSe₆ octahedron]", "Sc2": "6 Se at 2.78 Å [ScSe₆ octahedron]", "Se1": "4 Sc (2 at 2.72 and 2 at 2.78 Å) and 2 Ca at 2.84 Å", "Se2": "5 Sc (1 at 2.72 and 4 at 2.78 Å) and 1 Ca at 2.84 Å"}, "shortest_distances_of_other_pairs_Å": {"Ca–Ca": 3.92, "Sc–Sc": 3.92, "Ca–Sc": 3.93}, "lowest_mixture_of_other_formulas": [{"formula": "ScSe", "space_group": "P6_3/mmc", "share_of_atoms": 0.75, "formation_energy_eV_per_atom": -1.836, "structure_is_by_analogy": true}, {"formula": "CaSe", "space_group": "Fm-3m", "share_of_atoms": 0.25, "formation_energy_eV_per_atom": -2.324, "structure_is_from": "the Materials Project"}], "energy_above_that_mixture_meV_per_atom": 60}, "structure": {"cell": {"a": 7.892, "b": 11.125, "c": 3.922}, "sites": [["Ca", "2a", 0, 0, 0], ["Sc", "2b", 0.5, 0, 0], ["Sc", "4f", 0.25, 0.25, 0.5], ["Se", "4h", 0.2608, 0, 0.5], ["Se", "4i", 0, 0.2552, 0]], "relaxed_in": "r²SCAN", "before_relaxation": {"source": "a calculated one from the Alexandria database", "space_group": "Cmmm", "cell": {"a": 7.941, "b": 11.149, "c": 3.926}, "sites": [["Ca", "2a", 0, 0, 0], ["Sc", "2b", 0.5, 0, 0], ["Sc", "4f", 0.25, 0.25, 0.5], ["Se", "4h", 0.261, 0, 0.5], ["Se", "4i", 0, 0.2552, 0]]}}, "notes_on_the_results": {"notes": ["Through its 6 Se, Ca shares edges with 2 Ca and 10 Sc, and corners with 6 Sc. Through its 6 Se, Sc1 shares edges with 2 Ca and 10 Sc, and corners with 6 Ca. Through its 6 Se, Sc2 shares edges with 4 Ca and 8 Sc, and corners with 6 Sc (Sc–Se–Sc 176 to 178°).", "The ScSe in the mixture lies 33 meV per atom below a measured form, which is in space group Fm-3m (COD 1537916).", "No lower state came from starting with parallel or opposed spins. The first, coarse run had moments, which died in the relaxation."]}, "run_times": {"relaxation_and_ground_state": ["The learned potential PET-MAD, first guess at the structure, which DFT may not use (8 atoms): 12 s on 4 vCPUs (AMD EPYC).", "r²SCAN single point, 9 runs (8 atoms): from 9 s (54 k-points, spin-polarised) to 18 s (540 k-points) on 4 vCPUs (AMD EPYC), summing to 2.0 min.", "r²SCAN single point, 4 runs (spin-polarised, light settings): from 7 s (8 atoms, 225 k-points) to 12 s (16 atoms, 5×5×5 k-mesh) on 16 vCPUs (AMD EPYC), summing to 41 s.", "r²SCAN relaxation, 2 runs (8 atoms, 240 k-points, spin-polarised, 4 steps): 13 to 14 s each on 16 vCPUs (AMD EPYC).", "r²SCAN single point with band energies (8 atoms, 250 k-points, bands at 198 k-points): 8 s on 16 vCPUs (AMD EPYC).", "Together these used 29 vCPU-minutes."]}}